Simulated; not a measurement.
{"film": "MoSi2", "face": "tetragonal MoSi₂(112)", "precursor": "Mo(C6H6)2", "co_reactants": ["SiH3N(CH3)2"], "abbreviations": {"C6H6": "benzene, C6H6"}, "about": "A calculated cycle of thermal atomic layer deposition (ALD), in growth on one face of the film itself, so it says nothing of nucleation on another material. Its values are calculated, and use a measurement only where they say so. The precursor and the process may never have been tried, and volatility wasn't calculated. * marks an adsorbed species, (g) a gas and (s) a solid. Formulas show which atoms are joined, and no multiple bonds.", "caveat": "In rev-vdW-DF2's tests of this slab with Cl, CO and an adatom, a finer k-mesh than the energies' moved an energy of adsorption by up to 0.02 eV (1.8%), a wider cell (where the site was the same) by 0.03 eV (2.3%), and more held layers by 0.09 eV (7.4%), where the percentages are of those energies' mean size. Its outer atoms shift off their symmetric places, in patterns that lie within 0.02 eV a cell of one another. The film is taken to be this form of the crystal, though it may grow in another, or be amorphous.", "series": ["Thermal ALD on tetragonal MoSi₂(112) with SiH3N(CH3)2, in which the metal's precursor changes", "Thermal ALD on tetragonal MoSi₂(112) from Mo(C6H6)2, in which the co-reactant changes", "Thermal ALD from Mo(C6H6)2 and SiH3N(CH3)2, in which the film or its face changes"], "conditions": "Mo(C6H6)2 at 10 Pa for 2 s, then SiH3N(CH3)2 at 100 Pa for 10 s, each followed by 5 s in vacuum.", "method": {"slab": "The slab was cut from the crystal at rev-vdW-DF2's lattice (a = 3.215, c = 7.867 Å), and is 8.3 Å thick, with its lowest 57% of atoms held and Si outermost. In rev-vdW-DF2 it had the lowest surface energy of 19 endings of 9 low-index faces that aren't polar, each in its smallest cell, at chemical potentials midway between those of the film's equilibria with its two neighbouring solids.", "dft": "Plane-wave PAW DFT in our DFT code. Each adsorbed fragment and each step was calculated alone on a slab about 11 to 14 Å wide. Learned potentials proposed poses and paths, and rev-vdW-DF2 gave the structures and the adsorbates' harmonic vibrations. r²SCAN+rVV10, optB88-vdW and RPBE are single points on those. optB88-vdW is close kin to rev-vdW-DF2, so their agreement shows little. RPBE has no dispersion, and can leave a molecule unbound on those structures, which acts as a false barrier to its landing, so its kinetics means little for bulky precursors.", "network": "The steps were listed by rule: the loss of each ligand, the scissions of small fragments, chosen transfers of H and of ligands, and the ways to volatile products. A step outside that list may be faster. A metal complex or silane that any of our cycles doses is taken only in the pose in which it lands, even where a step makes it on the face. Some have a form that is lower by 0.2 to about 2 eV, so such a step can be far too slow. A larger ligand breaks down only by the one or two routes that a rough search with the learned potential PET-MAD found easiest, and takes H in one order. That choice matters: for one Ru precursor, adding other cycles' carbon fragments cut the growth 7 to 600 times, and the precursor's own deposition thousands of times.", "rates": "Harmonic transition-state theory, on the adsorbates' own modes less a saddle's lowest, with those under 50 cm⁻¹ raised to that, and ideal gases with their full entropy. There's no tunnelling, and equivalent paths count once. Diffusion and a molecule's landing in its adsorbed state are assumed to have no barrier. An atom joins or leaves a solid, with no barrier, as a bare adatom. On a flat face a lone one usually lies well above the solid, so the last ligand may leave more easily at a real step or island. A metal atom can also do so with one of the face's O, as at a kink, and in a further run with one halogen. Either can give etching, which may or may not be real. Where DFT's layers of a compound film's own elements, or of Al or Zn, gather into islands, atoms also pass straight between those and the solids, which can speed etching as well as growth, though a step's values are a lone adatom's. Other atoms first have to leave theirs.", "simulation": "Our own mean-field rate equations, with 15 sites a nm² and nothing fitted to measurements, ran from the clean face for up to 100 cycles. Residues can go on building up for thousands, so even a growth that isn't marked as still changing may later fall, or stop. By-products never return, one with a metal, Si or B but no C or H leaves no faster than its vapour pressure in that functional allows (where it isn't also a reactant, and the calculated solids and 100 Pa of O2 can make it up; RPBE's is often many powers of ten above the others', and can give false etching), and the face keeps its structure. In a cycle, residues stay on top and block the face, and a solid that their chemical potentials favour is only noted. The precursor was also run by itself, on the steps that all its cycles on this face share, and once more with its metal's carbides, nitrides, oxides and phosphides free to grow and one atomic layer of the film within reach. Any carbon of its own can also become graphite, with no barrier, in a third such run, and in no other. In those three its own O, and its N except on a nitride, are crowded as its other fragments are. No other solid has a surface of its own, so the model can miss the growth of an oxide that ends a real window. The cycles ended sooner only where they repeated exactly, or were very slow to integrate. Any others are marked as still changing if their deposit varied by over 5% plus 0.005 atoms a nm² in the last 30, unless they swing. A swing's mean can depend on the time steps. The metal and each calculated compound of the film's two elements can grow, with no barrier to nucleation or to mixing, though a bare metal atom reaches a compound only through its pure solid, and one atomic layer of the earlier film can react in each cycle, or in the whole of a reactant's run by itself. Many windows rest on that depth. Si or B that nothing takes up stays adsorbed, so its dose limits itself by assumption. Bare foreign adatoms that are under 1e-20 a site name no solid, unless the face also holds islands of them, or bare carbon chains.", "crowding": "A fragment's binding weakens as in DFT's layers of it, or of one with the same two or more atoms other than H, and steeply beyond the densest, which a small cell can make too sharp for a large ligand. Any other, and NH3, is raised by the layer's spreading pressure times its van der Waals footprint, and if it's volatile by at most its binding. Any attraction in DFT's layers is left out, unless single atoms gather into islands. A gas with a calculated vapour pressure counts as volatile above 1e-4 Pa, a sharp switch that can itself start or stop the growth. Only this cycle's own layers lend their curves, so another cycle on this face may crowd the same fragment differently. A molecule that may lie on top of the layer takes almost no room, so one that evaporates slowly can pile up past a layer. A metal complex's saddle is raised as its reactants are, and any other by the mean of its two sides. There are no hydrogen bonds between unlike species, so NH3 and H2O are hindered too much. In 5678 of our rev-vdW-DF2 calculations of a fragment or a saddle in a layer of another, made after this rule was chosen, the mean rise was 0.52 eV, and 0.80 eV by this rule, whose mean error was 0.50 eV (77% of the rises' mean size). 40% of those layers were of O, CO, Cl or F, and 75% on pure metals. A full layer can jam, since a step's products need their whole size in it, which can give a false lack of growth. Growth can be very sensitive to those sizes: making one residue 7% smaller cut one cycle's a hundredfold, and giving fragments that differ only in H their own sizes, in place of one, moved some onsets by over 200 K, in several functionals alike. The model also assumes that H crowds only H, that bare metal atoms crowd only each other, that a co-reactant's own O, N, halogen, Si, B, Al or Zn species crowd only each other (but for O beside a halide or oxide precursor), and that all the rest crowd each other. In DFT's layers those groups do crowd each other. The assumption stands in for a real layer's defects and for reactions on top of it, so the groups' amounts can add up to more than a real face holds. One further run has a single group. Where a layer was calculated in two cells, and its lone fragment binds more strongly in the wider one than in the narrower, that gain is left out, as is any smaller repulsion."}, "checks_against_measurements": ["This model missed our pass mark against published processes (70% of each outcome right, and temperatures within 50 K, better than guessing their median and 75% in order). So did an earlier version, whose cases guided its changes. It ran at its own doses, on flat faces, and is fitted to no case, but wasn't built blind to any. Growth counted, self-limited or not, at any temperature that the paper tried, unless one foreign solid stayed favoured. The figures are rev-vdW-DF2's. Its new cases are too few for a pass. Of 6 processes that grew the metal, it grew it in 3, but all of those are just old cases with one more dose. In 6 that grew an oxide or a nitride, it grew no metal, but nothing else either. For 7 precursors, its temperatures of decomposition were a mean 219 K from the published ones (42% of the absolute temperature; +162 K with its sign), or 120 K (23%; +40 K) if their carbon can become graphite, against 85 K for guessing their median. Many of the published ones are only upper bounds, and one is disputed. On the old cases, which are no test of the changes, it grew the metal in 19 of the 24 that did (RPBE in 4, and rev-vdW-DF2 in 2 if every adsorbate crowds every other), and wrongly in 3 of the 11 that didn't. It was off by 78 K (16%; +58 K) in 18 lowest reported temperatures of growth, against 47 K for guessing, and by 267 K (50%; +255 K) in 8 of decomposition, or 126 K (24%; +37 K) with graphite, against 86 K. Temperatures outside 50 to 650 °C count as those ends, and without graphite 9 of the 15 precursors didn't decompose below 650 °C. Most of the processes that grew the metal burn the ligands of Ru, Rh or Ir, and none confirms the model's growth from a chloride, or of a silicide or an aluminide.", "Against the tabulated enthalpies of 26 whole reactions of 12 precursors (halides, carbonyls and RuO₄), for each molecule of precursor, the mean absolute error was 1.57 eV (47% of the mean size) in rev-vdW-DF2, 1.59 (47%) in r²SCAN+rVV10, 1.94 (57%) in optB88-vdW and 1.76 (52%) in RPBE. Every one was too far uphill in every method, so the methods' spread doesn't show this error. VASP repeated three of them in all but RPBE, and was a further 0.05 to 0.36 eV uphill (2% to 13% of the error). In rev-vdW-DF2, 93 differences between them of over 0.3 eV (5.1 on average) were 15% off, and 95% had the right sign. So rev-vdW-DF2 missed our pass mark (0.5 eV and 15%). For 3 that burn two precursors' ligands, the mean absolute error was 5.53 eV (8.9% of the mean size) in rev-vdW-DF2, 4.46 (7.1%) in r²SCAN+rVV10, 5.67 (9.1%) in optB88-vdW and 4.88 (7.8%) in RPBE. So rev-vdW-DF2 missed our pass mark (the same).", "Against 15 barriers of small molecules on Ru, Rh, Ir and NiAl, derived from measurements (three are those of functionals that match molecular beams, one of them RPBE), the mean absolute error was 0.41 eV (46% of the mean size) in rev-vdW-DF2, 0.50 (55%) in r²SCAN+rVV10, 0.35 (39%) in optB88-vdW and 0.16 (18%) in RPBE. On average rev-vdW-DF2 put the 7 from the gas 0.56 eV (77%) too low, the 5 splittings on the surface 0.29 eV (31%) too low and the 3 recombinations 0.28 eV (22%) too high. In rev-vdW-DF2, 29 differences between them of over 0.2 eV (0.87 on average) were 58% off, and 86% had the right sign. So rev-vdW-DF2 missed our pass mark (0.2 eV and 25%, with differences under 50% off and 85% right in sign). RPBE met it. Trends between faces are barely tested. No measured case had a halogen, a precursor or a large ligand, or was on Mo or a silicide.", "Against 9 binding energies of H, O and small molecules on Ru, Rh and Ir, derived from measurements, the mean absolute error was 0.33 eV (29% of the mean size) in rev-vdW-DF2, 0.49 (43%) in r²SCAN+rVV10, 0.33 (29%) in optB88-vdW and 0.29 (25%) in RPBE. In rev-vdW-DF2, all of them were too strong. RPBE's error is mostly that of NH₃ and two alkanes, which it binds too weakly or not at all. In rev-vdW-DF2, 7 differences between them of over 0.2 eV (0.61 on average) were 25% off, and 100% had the right sign. So rev-vdW-DF2 missed our pass mark (0.2 eV and 25%, with differences under 50% off and 85% right in sign). Trends between faces are barely tested. No measured case had a halogen, a precursor or a large ligand, or was on Mo or a compound."], "this_network": {"fragments": 74, "steps": {"with a saddle": 101, "with no saddle on their lowest proposed path": 2, "with an estimated top": 3}, "layers": 16}, "how_steps_are_given": "Each functional's list is the reaction energy and the barrier (electronic, in eV), and log10 of the rate constant per second at 200, 300 and 400 °C. All are for the bare face, and count from reactants that lie apart, so crowding changes them. A rate is the constant times each reactant's coverage, and a landing's is for one site at its dose's pressure. The bonds and the prefactor are rev-vdW-DF2's, and the prefactor goes with the electronic barrier at 300 °C. The lists of fastest steps rank only scissions, chosen transfers and desorption, and not additions or most other reverse steps, which may be faster.", "cycle": {"simulation": "rev-vdW-DF2's at 350 °C", "outcome": "self-limited growth, with solid SiC favoured", "its last cycle's balance for each Mo atom, to two figures, without traces but with side reactions, which an endless supply of gas can make huge": "Mo(C6H6)2(g) + 2 SiH3N(CH3)2(g) → MoSi2(s) + 2 C6H6(g) + 1.7 CH3NCH2(g) + 0.13 C2H2(g) + 0.29 HCN(g) + 4.4 H2(g)", "route": "One closed route along that cycle's net flows, for one unit of MoSi2. Others run beside it, so its net reaction needn't be the balance.", "net": {"reaction": "Mo(C6H6)2(g) + 2 SiH3N(CH3)2(g) → MoSi2(s) + 2 C6H6(g) + 2 CH3NCH2(g) + 4 H2(g)", "electronic energy, and free energy at 200, 300 and 400 °C with each gas at 1 bar, in eV": {"rev-vdW-DF2": [-0.31, -3.77, -4.39, -5.02], "r²SCAN+rVV10": [-0.02, -3.48, -4.1, -4.73], "optB88-vdW": [-0.01, -3.46, -4.08, -4.71], "RPBE": [-0.85, -4.31, -4.93, -5.56]}, "agreement": "The functionals agree on the sign at 300 °C, where they differ by up to 0.85 eV, or 19% of its mean size.", "by_other_methods": {"about": "Enthalpy at 298 K, partly from measurement. The gases and the solid's free atoms are in each method, in Gaussians, with rev-vdW-DF2's vibrations. The atoms condense by their elements' measured enthalpies of sublimation (CRC Handbook, 2000), and a compound forms from its elements in rev-vdW-DF2. It has no spin–orbit coupling, whose lowering of a heavy atom would put deposition further downhill. No rate or simulation uses it. Against the tabulated enthalpies of 12 reductions of gaseous halides and oxides by H₂, the mean absolute error was 0.46 eV (20% of the mean size) in ωB97M-V, 0.55 (23%) in ωB97M(2) and 0.35 (15%) in CCSD(T). So ωB97M-V missed our pass mark (0.5 eV and 15%). On the 26 reactions by which the slabs' methods were checked, the mean absolute error was 0.72 eV (21% of the mean size) in ωB97M-V, 0.85 (25%) in ωB97M(2) and 0.32 (9.4%) in CCSD(T). On the 3 that burn ligands, the mean absolute error was 1.68 eV (2.7% of the mean size) in ωB97M-V, 1.68 (2.7%) in ωB97M(2) and 0.32 (2.1%) in CCSD(T) (on the 1 that gave a value). No scored case had Rh or Ir.", "enthalpy_at_25_°C_eV": {"CCSD(T)": -0.9, "ωB97M-V": -1.03, "ωB97M(2)": -0.24}}}, "doses": [{"dose": "Mo(C6H6)2", "sum": "Mo(C6H6)2(g) → Mo(C6H6)* + C6H6(g)", "steps": [{"step": "Mo(C6H6)2(g) → Mo(C6H6)2*", "rev-vdW-DF2": [-1.04, 0.0, 3.7, 3.7, 3.6], "r²SCAN+rVV10": [-1.11, 0.0, 3.7, 3.7, 3.6], "optB88-vdW": [-1.15, 0.0, 3.7, 3.7, 3.6], "RPBE": [0.18, 0.18, -3.2, -2.6, -2.1]}, {"step": "Mo(C6H6)2* → Mo(cyclo[CCHCHCHCHCH])(C6H6)* + H*", "note": "Its lowest proposed path had no saddle. Any further barrier is the height of a pose on that path over the lowest one.", "rev-vdW-DF2": [-1.95, 0.56, 7.8, 8.7, 9.3], "r²SCAN+rVV10": [-2.23, 0.47, 8.8, 9.5, 10.0], "optB88-vdW": [-2.04, 0.62, 7.2, 8.2, 8.8], "RPBE": [-1.79, 0.61, 7.3, 8.3, 8.9], "log10_prefactor": 13.6}, {"step": "Mo(cyclo[CCHCHCHCHCH])(C6H6)* → Mo(C6H6)* + cyclo[CCHCHCHCHCH]*", "note": "Its top isn't a converged saddle, but is held where a learned potential's was.", "rev-vdW-DF2": [-1.55, 5.4, 6.7, 7.6], "r²SCAN+rVV10": [-1.63, 0.77, 4.5, 5.9, 6.9], "optB88-vdW": [-1.39, 0.67, 5.6, 6.9, 7.7], "RPBE": [-1.75, 0.64, 5.9, 7.1, 7.9], "log10_prefactor": 12.7}, {"step": "cyclo[CCHCHCHCHCH]* + H* → C6H6*", "rev-vdW-DF2": [0.31, 1.61, -3.4, -0.5, 1.5], "r²SCAN+rVV10": [0.42, 1.77, -5.1, -1.9, 0.3], "optB88-vdW": [0.4, 1.7, -4.4, -1.4, 0.8], "RPBE": [0.83, 1.71, -4.5, -1.4, 0.7], "bonds_at_the_saddle": "C–H 1.39 Å", "log10_prefactor": 13.6}, {"step": "C6H6* → C6H6(g)", "rev-vdW-DF2": [0.87, 0.87, 8.4, 9.9, 10.9], "r²SCAN+rVV10": [0.94, 0.94, 7.6, 9.2, 10.3], "optB88-vdW": [0.87, 0.87, 8.3, 9.8, 10.9], "RPBE": [-0.23, 0.0, 13.0, 13.1, 13.1], "log10_prefactor": 17.5}]}, {"dose": "SiH3N(CH3)2", "sum": "Mo(C6H6)* + 2 SiH3N(CH3)2(g) → MoSi2(s) + C6H6(g) + 2 CH3NCH2(g) + 4 H2(g)", "steps": [{"step": "Mo(C6H6)* → Mo(cyclo[CCHCHCHCHCH])* + H*", "rev-vdW-DF2": [-0.16, 1.92, -5.6, -2.3, 0.0], "r²SCAN+rVV10": [-0.24, 2.02, -6.7, -3.2, -0.8], "optB88-vdW": [-0.17, 1.93, -5.7, -2.4, -0.1], "RPBE": [-0.12, 1.96, -6.0, -2.7, -0.3], "bonds_at_the_saddle": "C–H 1.84 Å", "log10_prefactor": 14.6}, {"step": "Mo(cyclo[CCHCHCHCHCH])* → Mo* + cyclo[CCHCHCHCHCH]*", "note": "Its top is the highest of several saddles.", "rev-vdW-DF2": [1.58, 1.76, -4.9, -1.6, 0.7], "r²SCAN+rVV10": [1.67, 1.9, -6.3, -2.8, -0.4], "optB88-vdW": [1.35, 1.62, -3.4, -0.4, 1.7], "RPBE": [0.93, 1.71, -4.3, -1.2, 1.1], "bonds_at_the_saddle": "Mo–C 2.37 Å", "log10_prefactor": 13.9}, {"step": "SiH3N(CH3)2(g) → SiH3N(CH3)2*", "times": "2", "rev-vdW-DF2": [-1.28, 0.0, 5.0, 4.9, 4.9], "r²SCAN+rVV10": [-1.38, 0.0, 5.0, 4.9, 4.9], "optB88-vdW": [-1.3, 0.0, 5.0, 4.9, 4.9], "RPBE": [-0.22, 0.0, 1.4, 1.3, 1.2]}, {"step": "SiH3N(CH3)2* → N(CH3)2* + SiH3*", "times": "2", "rev-vdW-DF2": [-0.49, 0.44, 8.1, 8.9, 9.4], "r²SCAN+rVV10": [-0.54, 0.5, 7.5, 8.3, 8.9], "optB88-vdW": [-0.54, 0.47, 7.8, 8.6, 9.1], "RPBE": [-0.9, 0.41, 8.4, 9.1, 9.6], "bonds_at_the_saddle": "N–Si 2.39 Å", "log10_prefactor": 12.8}, {"step": "N(CH3)2* → CH3NCH2* + H*", "times": "2", "rev-vdW-DF2": [0.32, 1.15, 1.5, 3.4, 4.7], "r²SCAN+rVV10": [0.26, 1.2, 0.9, 2.9, 4.3], "optB88-vdW": [0.31, 1.17, 1.2, 3.1, 4.5], "RPBE": [0.48, 1.32, -0.3, 1.9, 3.4], "bonds_at_the_saddle": "C–H 1.75 Å", "log10_prefactor": 13.5}, {"step": "CH3NCH2* → CH3NCH2(g)", "times": "2", "rev-vdW-DF2": [1.63, 1.63, 1.2, 4.1, 6.1], "r²SCAN+rVV10": [1.82, 1.82, -0.8, 2.5, 4.7], "optB88-vdW": [1.66, 1.66, 1.0, 3.9, 5.9], "RPBE": [0.84, 0.84, 9.7, 11.1, 12.0], "log10_prefactor": 18.5}, {"step": "SiH3* → SiH2* + H*", "times": "2", "rev-vdW-DF2": [-0.35, 0.28, 8.9, 9.3, 9.6], "r²SCAN+rVV10": [-0.47, 0.24, 9.2, 9.6, 9.9], "optB88-vdW": [-0.28, 0.4, 7.5, 8.2, 8.7], "RPBE": [-0.2, 0.49, 6.6, 7.4, 8.0], "bonds_at_the_saddle": "Si–H 1.99 Å", "log10_prefactor": 11.7}, {"step": "SiH2* → SiH* + H*", "times": "2", "rev-vdW-DF2": [-0.22, 0.57, 6.9, 7.9, 8.6], "r²SCAN+rVV10": [-0.29, 0.65, 6.1, 7.3, 8.1], "optB88-vdW": [-0.13, 0.63, 6.4, 7.4, 8.2], "RPBE": [-0.25, 0.64, 6.2, 7.3, 8.1], "bonds_at_the_saddle": "Si–H 2.00 Å", "log10_prefactor": 13.0}, {"step": "SiH* → Si* + H*", "times": "2", "rev-vdW-DF2": [-0.4, 0.44, 8.8, 9.6, 10.1], "r²SCAN+rVV10": [-0.34, 0.53, 7.9, 8.8, 9.5], "optB88-vdW": [-0.42, 0.46, 8.6, 9.4, 10.0], "RPBE": [-0.44, 0.44, 8.8, 9.6, 10.1], "bonds_at_the_saddle": "Si–H 1.57 Å", "log10_prefactor": 13.4}, {"step": "cyclo[CCHCHCHCHCH]* + H* → C6H6*", "values": "as above"}, {"step": "C6H6* → C6H6(g)", "values": "as above"}, {"step": "2 H* → H2*", "times": "4", "rev-vdW-DF2": [0.98, 1.68, -3.9, -0.9, 1.2], "r²SCAN+rVV10": [1.19, 1.86, -5.8, -2.5, -0.1], "optB88-vdW": [1.0, 1.76, -4.7, -1.6, 0.6], "RPBE": [0.97, 1.75, -4.6, -1.5, 0.7], "bonds_at_the_saddle": "H–H 0.95 Å", "log10_prefactor": 13.8}, {"step": "H2* → H2(g)", "times": "4", "rev-vdW-DF2": [0.06, 0.06, 11.5, 11.4, 11.4], "r²SCAN+rVV10": [0.06, 0.06, 11.5, 11.5, 11.4], "optB88-vdW": [0.08, 0.08, 11.3, 11.3, 11.2], "RPBE": [-0.02, 0.0, 12.3, 12.1, 12.0], "log10_prefactor": 12.0}, {"step": "Mo* → Mo(s)", "reaction_energy_eV": {"rev-vdW-DF2": -0.7, "r²SCAN+rVV10": -0.64, "optB88-vdW": -0.71, "RPBE": -0.48}}, {"step": "1/2 Mo(s) + Si* → 1/2 MoSi2(s)", "times": "2", "reaction_energy_eV": {"rev-vdW-DF2": -0.72, "r²SCAN+rVV10": -0.85, "optB88-vdW": -0.66, "RPBE": -0.72}}]}]}, "competing_reactions": {"fastest_steps_of_each_reactant_and_ligand": {"Mo(C6H6)2*": [{"step": "Mo(C6H6)2* → Mo(cyclo[CCHCHCHCHCH])(C6H6)* + H*", "values": "as above"}, {"step": "Mo(C6H6)2* → Mo(C6H6)2(g)", "rev-vdW-DF2": [1.04, 1.04, 6.9, 8.6, 9.8], "r²SCAN+rVV10": [1.11, 1.11, 6.2, 8.0, 9.2], "optB88-vdW": [1.15, 1.15, 5.8, 7.7, 8.9], "RPBE": [-0.18, 0.0, 13.0, 13.1, 13.1], "log10_prefactor": 17.8}, {"step": "Mo(C6H6)2* → Mo(C6H6)* + C6H6*", "note": "Its top isn't a converged saddle, but is held where a learned potential's was.", "rev-vdW-DF2": [-3.19, -8.3, -4.6, -1.9], "r²SCAN+rVV10": [-3.44, 2.14, -8.7, -4.9, -2.2], "optB88-vdW": [-3.04, 2.06, -7.8, -4.2, -1.6], "RPBE": [-2.7, 2.03, -7.5, -3.9, -1.4], "log10_prefactor": 14.0}], "SiH3N(CH3)2*": [{"step": "SiH3N(CH3)2* → N(CH3)2* + SiH3*", "values": "as above"}, {"step": "SiH3N(CH3)2* → SiH2N(CH3)2* + H*", "rev-vdW-DF2": [-0.98, 0.41, 8.1, 8.7, 9.2], "r²SCAN+rVV10": [-1.13, 0.48, 7.4, 8.1, 8.6], "optB88-vdW": [-0.9, 0.47, 7.5, 8.2, 8.7], "RPBE": [-0.94, 0.45, 7.7, 8.4, 8.9], "bonds_at_the_saddle": "Si–H 1.68 Å", "log10_prefactor": 12.3}, {"step": "SiH3N(CH3)2* → SiH3N(CH3)2(g)", "rev-vdW-DF2": [1.28, 1.28, 5.3, 7.4, 8.9], "r²SCAN+rVV10": [1.38, 1.38, 4.2, 6.6, 8.2], "optB88-vdW": [1.3, 1.3, 5.0, 7.2, 8.7], "RPBE": [0.22, 0.22, 13.0, 13.1, 13.1], "log10_prefactor": 18.7}], "C6H6*": [{"step": "C6H6* → C6H6(g)", "values": "as above"}, {"step": "C6H6* → cyclo[CCHCHCHCHCH]* + H*", "rev-vdW-DF2": [-0.31, 1.3, 2.0, 4.3, 5.8], "r²SCAN+rVV10": [-0.42, 1.35, 1.5, 3.8, 5.4], "optB88-vdW": [-0.4, 1.31, 1.9, 4.1, 5.7], "RPBE": [-0.83, 0.88, 6.5, 7.9, 8.9], "bonds_at_the_saddle": "C–H 1.39 Å", "log10_prefactor": 15.7}]}, "the_precursor_alone": {"about": "One dose and purge of the precursor on the clean face at 400 °C, in rev-vdW-DF2's simulation.", "gases_given_off_less_taken_up_per_nm2": {"Mo(C6H6)2(g)": -2.3, "C6H6(g)": 2.2, "H2(g)": 1.2}, "left_on_each_nm2": {"Mo(cyclo[CCHCHCHCHCH])*": 2.4, "H*": 0.083, "cyclo[CCHCHCHCHCH]*": 0.078}, "one_of_its_routes": "Mo(C6H6)2(g) → Mo(cyclo[CCHCHCHCHCH])* + C6H6(g) + 1/2 H2(g)", "steps": [{"step": "Mo(C6H6)2(g) → Mo(C6H6)2*", "values": "as above"}, {"step": "Mo(C6H6)2* → Mo(cyclo[CCHCHCHCHCH])(C6H6)* + H*", "values": "as above"}, {"step": "Mo(cyclo[CCHCHCHCHCH])(C6H6)* → Mo(C6H6)* + cyclo[CCHCHCHCHCH]*", "values": "as above"}, {"step": "Mo(C6H6)* → Mo(cyclo[CCHCHCHCHCH])* + H*", "values": "as above"}, {"step": "cyclo[CCHCHCHCHCH]* + H* → C6H6*", "values": "as above"}, {"step": "C6H6* → C6H6(g)", "values": "as above"}, {"step": "2 H* → H2*", "times": "1/2", "values": "as above"}, {"step": "H2* → H2(g)", "times": "1/2", "values": "as above"}]}, "by_thermodynamics": {"about": "Each reactant's most favourable overall reaction by itself or with the film, whatever its rate, among the calculated solids and this network's gases, by rev-vdW-DF2's free energy at 300 °C.", "Mo(C6H6)2": {"reaction": "8/3 MoSi2(s) + Mo(C6H6)2(g) → 11/3 MoC(s) + 16/3 SiC(s) + 3 CH4(g)", "electronic energy, and free energy at 200, 300 and 400 °C with each gas at 1 bar, in eV": {"rev-vdW-DF2": [-5.93, -7.23, -7.42, -7.61], "r²SCAN+rVV10": [-6.38, -7.68, -7.87, -8.06], "optB88-vdW": [-6.71, -8.01, -8.2, -8.39], "RPBE": [-3.21, -4.51, -4.71, -4.9]}, "agreement": "The functionals agree on the sign at 300 °C, where they differ by up to 3.49 eV, or 50% of its mean size."}, "SiH3N(CH3)2": {"reaction": "SiH3N(CH3)2(g) → 1/4 Si3N4(s) + 1/4 SiC(s) + H2(g) + 7/4 CH4(g)", "electronic energy, and free energy at 200, 300 and 400 °C with each gas at 1 bar, in eV": {"rev-vdW-DF2": [-2.97, -3.84, -4.0, -4.16], "r²SCAN+rVV10": [-3.24, -4.11, -4.27, -4.43], "optB88-vdW": [-3.0, -3.87, -4.04, -4.19], "RPBE": [-2.63, -3.5, -3.66, -3.82]}, "agreement": "The functionals agree on the sign at 300 °C, where they differ by up to 0.61 eV, or 15% of its mean size."}}, "decomposition_in_the_gas": {"method": "Single points in Gaussian bases in our DFT code, on PBE0-D3(BJ) structures, for the single steps that a search with the learned potential OrbMol-v2 found likeliest. Saddles have transition-state theory's rates, and bonds that break without one a ceiling, from rejoining at every collision. The rates are for 10 Pa of the vapour in 100 Pa of N2, and are forward ones alone, so less is lost where the products rejoin. Surfaces, chains and routes of several steps aren't counted, and can be far faster. Against 5 measured rates of silanes' and aluminium alkyls' eliminations at high pressure, the rates were off by a mean factor of 18.1 in ωB97M-V, 19.8 in PBE0-D3(BJ) and 86.0 in r²SCAN-D4. As free-energy barriers, in ωB97M-V, 8 differences between them of over 0.2 eV (0.68 on average) were 29% off, and 100% had the right sign. So ωB97M-V missed our pass mark (tenfold, with differences under 50% off and 85% right in sign). No transition metal's rate was checked, nor the slowing at low pressure. These rates aren't in the simulation.", "Mo(C6H6)2": {"fastest_at_400_°C": "Mo(C6H6)2 → Mo(C6H6) + C6H6", "doubts": ["Some of these results are doubtful; see the notes after them."], "log10 of a ceiling on the calculated channels' forward rate per second at 200, 300 and 400 °C": {"ωB97M-V": [-17.1, -10.8, -6.5], "PBE0-D3(BJ)": [-18.5, -12.0, -7.5], "r²SCAN-D4": [-19.0, -12.4, -7.8], "ωB97M(2)": [-22.4, -15.2, -10.2], "CCSD(T)": [-21.3, -14.3, -9.4]}, "notes_on_the_results": {"doubts": ["ωB97M-V's energy of Mo(C6H6)2 → Mo(C6H6) + C6H6 is 38 kJ/mol below CCSD(T)'s 370 (both electronic), so the main value is unsure."]}}, "SiH3N(CH3)2": {"fastest_at_400_°C": "SiH3N(CH3)2 → SiHN(CH3)2 + H2", "log10 of the calculated channels' forward rate per second at 200, 300 and 400 °C": {"ωB97M-V": [-14.8, -9.8, -6.3], "PBE0-D3(BJ)": [-13.4, -8.7, -5.3], "r²SCAN-D4": [-12.9, -8.3, -4.9], "ωB97M(2)": [-15.8, -10.6, -7.0], "CCSD(T)": [-15.0, -10.0, -6.5]}}}}, "simulated_growth": {"about": "Simulated every 25 °C. Growth is the metal's atoms a nm² in the last cycle, and counts from 0.15. It's unlimited, as in chemical vapour deposition, if it's over 30 or if a dose of the precursor by itself still deposits over a quarter as much after 200 to 1,900 s of it, on the shared steps, which lack any traps or routes that this cycle's add. That deposit may then still be changing, by tenfold or more. What one reactant deposits otherwise is named at about that share, and etching is a net loss of the metal. Such rates assume an endless supply of gas. Self-limited growth needn't be saturated, since the cycle may clear the residues that stop a reactant by itself. A window is where growth is self-limited, the metal's share of the deposit is within 9 at.% of the film's, the precursor doesn't go on depositing with its residues, and no foreign solid is named. One is named only if it's favoured at the end of every dose (in unlimited growth, of the precursor's), among the elements and the incomplete set of compounds, nearly all binary, that were calculated. The face also has to hold over one atom a nm² of each of its foreign elements, even if only in whole ligands, so a solid may be favoured within a window too. Of several, the one that gains most for each of its atoms is named, though another may be more stable. All four functionals put every checked deposition from a halide, a carbonyl or RuO4 too far uphill, by about half of its enthalpy's mean size, so a lack of growth, or etching, may be false even where they agree.", "doubt": "Any metal from the precursor by itself grows at this compound face's rates, though it would soon cover the face, so such growth may be false. The precursor's carbon has no sink in the model's main runs, so any that stays shuts the face, and limits the growth by assumption. A lack of deposition by the precursor alone, or a window's upper end, is therefore no sign that it's stable. In the other limit, if its carbon can also become graphite with no barrier, which may be too easy, the precursor alone still stops up to 650 °C in rev-vdW-DF2. Other residues, or fragments that don't reach bare C, can still shut the face, so that is no sign of stability either. Near or below the simulated amounts of Si*, DFT's layers rebuild the face or react, so their saturation is unsure, and a real face may go on reacting.", "rev-vdW-DF2": {"outcomes": {"50 to 175 °C": "no growth of MoSi2", "200 to 275 °C": "no growth of MoSi2, with solid SiC favoured", "300 to 475 °C": "self-limited growth, with solid SiC favoured", "500 to 575 °C": "self-limited growth, with solid C favoured", "600 to 650 °C": "self-limited growth"}, "°C": [100, 150, 200, 250, 300, 350, 400], "Mo in a cycle": [0, 0, 0, 0.006, 0.2, 1.3, 2.2], "Si in a cycle": [0, 0, 0, 0.012, 0.39, 2.6, 4.5], "Mo from the precursor alone, with no sink for its carbon": [0, 0, 0, 0, 0, 0, 0], "Mo from the precursor alone, if its residues can form solids, and its carbon graphite, with no barrier": [0, 0, 0, 0, 0, 0, 0], "still_changing_in_the_last_cycle": "450 to 475 °C", "C left in broken ligands by its first dose": [7.8, 7.8, 7.8, 7.7, 7.0, 8.1, 14], "at_275_°C_where_the_cycles_give_no_growth": {"left_on_each_nm2": {"Si*": 17, "Mo(C6H6)*": 1.9, "H*": 1.2, "Mo(cyclo[CCHCHCHCHCH])*": 0.42}, "most_limiting_step": "Mo(C6H6)* → Mo(cyclo[CCHCHCHCHCH])* + H*, in the dose and purge of SiH3N(CH3)2. Its barrier on the bare face is 1.92 eV. Made ten times faster both ways, it raises the growth a few cycles later from 0.042 to 0.14, the most of 17 tried that pile up no residue. Over the last 20 of 200 more cycles the mean growth is 0.14 with that haste, and 0.042 without."}}, "r²SCAN+rVV10": {"outcomes": {"50 to 225 °C": "no growth of MoSi2", "250 to 325 °C": "no growth of MoSi2, with solid SiC favoured", "350 to 400 °C": "self-limited growth, with solid SiC favoured", "425 °C": "self-limited growth", "450 to 550 °C": "self-limited growth, with solid SiC favoured", "575 to 650 °C": "self-limited growth, with solid C favoured"}, "°C": [100, 150, 200, 250, 300, 350, 400], "Mo in a cycle": [0, 0, 0, 0, 0.02, 0.34, 1.4], "Si in a cycle": [0, 0, 0, 0, 0.039, 2.8], "Mo from the precursor alone, with no sink for its carbon": [0, 0, 0, 0, 0, 0.0071, 0], "Mo from the precursor alone, if its residues can form solids, and its carbon graphite, with no barrier": [0, 0, 0, 0, 0, 0.0071, 0], "still_changing_in_the_last_cycle": "475 to 550 °C", "C left in broken ligands by its first dose": [7.8, 7.8, 7.8, 7.8, 7.8, 7.5, 11], "at_325_°C_where_the_cycles_give_no_growth": {"left_on_each_nm2": {"Si*": 17, "Mo(C6H6)*": 1.4, "H*": 1.3, "Mo(cyclo[CCHCHCHCHCH])*": 0.62}, "most_limiting_step": "Mo(C6H6)* → Mo(cyclo[CCHCHCHCHCH])* + H*, in the dose and purge of SiH3N(CH3)2. Its barrier on the bare face is 2.02 eV. Made ten times faster both ways, it raises the growth a few cycles later from 0.094 to 0.22, the most of 16 tried that pile up no residue. Over the last 20 of 200 more cycles the mean growth is 0.21 with that haste, and 0.094 without."}}, "optB88-vdW": {"outcomes": {"50 to 125 °C": "no growth of MoSi2", "150 °C": "no growth of MoSi2, with solid Si3N4 favoured", "175 to 200 °C": "no growth of MoSi2", "225 to 275 °C": "no growth of MoSi2, with solid SiC favoured", "300 to 450 °C": "self-limited growth, with solid SiC favoured", "475 to 550 °C": "self-limited growth, with solid C favoured", "575 to 650 °C": "self-limited growth"}, "°C": [100, 150, 200, 250, 300, 350, 400], "Mo in a cycle": [0, 0, 0, 0.0069, 0.2, 1.2, 2.5], "Si in a cycle": [0, 0, 0, 0.014, 0.4, 2.4, 4.9], "Mo from the precursor alone, with no sink for its carbon": [0, 0, 0, 0, 0, 0, 0], "Mo from the precursor alone, if its residues can form solids, and its carbon graphite, with no barrier": [0, 0, 0, 0, 0, 0, 0], "C left in broken ligands by its first dose": [7.8, 7.8, 7.8, 7.8, 7.9, 9.3, 15], "at_275_°C_where_the_cycles_give_no_growth": {"left_on_each_nm2": {"Si*": 17, "H*": 1.8, "Mo(C6H6)*": 1.6, "cyclo[CCHCHCHCHCH]*": 0.91}, "most_limiting_step": "Mo(C6H6)* → Mo(cyclo[CCHCHCHCHCH])* + H*, in the dose and purge of SiH3N(CH3)2. Its barrier on the bare face is 1.93 eV. Made ten times faster both ways, it raises the growth a few cycles later from 0.041 to 0.16, the most of 17 tried that pile up no residue. Over the last 20 of 200 more cycles the mean growth is 0.11 with that haste, and 0.041 without."}}, "RPBE": {"outcomes": {"50 to 650 °C": "no growth of MoSi2"}, "°C": [100, 150, 200, 250, 300, 350, 400], "Mo in a cycle": [0, 0, 0, 0, 0, 0, 0], "Si in a cycle": [0, 0, 0, 0, 0, 0, 0], "Mo from the precursor alone, with no sink for its carbon": [0, 0, 0, 0, 0, 0, 0], "Mo from the precursor alone, if its residues can form solids, and its carbon graphite, with no barrier": [0, 0, 0, 0, 0, 0, 0], "C left in broken ligands by its first dose": [0, 0, 0, 0, 0, 0, 0], "at_400_°C_where_the_cycles_give_no_growth": {"left_on_each_nm2": {"Si*": 5.9}, "most_limiting_step": "Mo(C6H6)2* → Mo(cyclo[CCHCHCHCHCH])(C6H6)* + H*, in the dose and purge of Mo(C6H6)2. Its barrier on the bare face is 0.61 eV. Made ten times faster both ways, it raises the growth a few cycles later from 1.3e-05 to 0.00013, the most of 23 tried that pile up no residue. Over the last 20 of 200 more cycles the mean growth is 0.00013 with that haste, and 1.3e-05 without."}}, "rev-vdW-DF2, if every adsorbate crowds every other": {"50 to 275 °C": "no growth of MoSi2", "300 to 325 °C": "no growth of MoSi2, with solid SiC favoured", "350 to 575 °C": "no growth of MoSi2", "600 to 625 °C": "no growth of MoSi2, with solid SiC favoured", "650 °C": "no growth of MoSi2"}}, "one_simulated_cycle": {"about": "Cycle 100 of rev-vdW-DF2's simulation at 350 °C, on each nm². Only the largest amounts are given.", "doses": [{"dose": "Mo(C6H6)2", "gases_given_off_less_taken_up": {"Mo(C6H6)2(g)": -1.3, "C6H6(g)": 1.2, "H2(g)": 0.48, "C2H2(g)": 0.17, "HCN(g)": 0.0097, "CH3CHCH2(g)": 0.0071}, "left_after_its_purge": {"Si*": 15, "Mo(C6H6)*": 0.86, "cyclo[CCHCHCHCHCH]*": 0.81, "H*": 0.41, "CH*": 0.26, "Mo(cyclo[CCHCHCHCHCH])*": 0.21}, "change_in_solids": {"MoSi2(s)": 0.54}}, {"dose": "SiH3N(CH3)2", "gases_given_off_less_taken_up": {"H2(g)": 5.3, "SiH3N(CH3)2(g)": -2.6, "CH3NCH2(g)": 2.2, "C6H6(g)": 1.4, "HCN(g)": 0.37, "HN(CH3)2(g)": 0.01}, "left_after_its_purge": {"Si*": 16, "CH*": 0.7, "H*": 0.55, "Mo(C6H6)*": 0.23, "cyclo[CCHCHCHCHCH]*": 0.14, "N*": 0.083}, "change_in_solids": {"MoSi2(s)": 0.78}}]}, "simulated_window_up_to_400_°C": {"rev-vdW-DF2": "none", "r²SCAN+rVV10": "none", "optB88-vdW": "none", "RPBE": "none", "agreement": "No functional has one.", "rev-vdW-DF2, if every adsorbate crowds every other": "none", "self-limited growth, without the window's other conditions": {"rev-vdW-DF2": "300 to 400 °C", "r²SCAN+rVV10": "350 to 400 °C", "optB88-vdW": "300 to 400 °C", "RPBE": "none"}}}